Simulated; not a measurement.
{"molecule": "MoCp2Br", "what": "The cross section and rate for the ionisation of bromobis(cyclopentadienyl)molybdenum by electrons, with its polarisability, in the gas", "formula": "C10H10BrMo", "ligands": {"Cp": "cyclopentadienyl"}, "about": "Each species is calculated as one molecule in vacuum, in its lowest form found. Molecules are chosen to fill series, and some have never been made.", "series": ["The ions of MCp2Br, in the gas", "The ions of MoCp2X, in the gas", "The ions of MoCpₙBr, in the gas", "The ions of MoCp₃₋ₙBrₙ, in the gas", "The ions of MoCp2Brₙ, in the gas"], "method": {"structure": "The lowest form found of the neutral, a doublet, from starts that the learned potential OrbMol-v2 proposed. It was relaxed in ωB97X-D3(BJ), in PySCF.", "cross_section": "The binary-encounter-Bethe (BEB) model of Kim and Rudd (Phys. Rev. A 50, 3954), a formula with no fitted constant, on the binding and kinetic energies of Hartree–Fock orbitals from PySCF 2.15.1. Those are in def2-TZVP. The level with the largest share (68%) of the orbital that ωB97X-D3(BJ)'s ion lacks is moved to ωB97M-V's vertical ionisation energy, as is any that lies above that, and the others keep Hartree–Fock's energies, which are often too deep. The rates depend strongly on those levels, so they're rougher than the peak. It's the total over all the ions that a collision gives, but leaves out excitation followed by autoionisation. Orbitals of like energies are listed together. Atoms beyond Ne have that basis uncontracted, and SBKJC core potentials, after Huo and Kim (Chem. Phys. Lett. 319, 576). Ionisation from those cores is left out.", "on_G₀W₀'s_levels": "The same sum, on ωB97X-D3(BJ)'s orbitals in that basis, with their binding energies from PySCF's G₀W₀ (density-fitted, by analytic continuation), and with no level moved. Each estimates a band of the photoelectron spectrum, without spin–orbit coupling, though beyond about 20 eV a real band often breaks up into satellites. Levels that DFT puts deeper than 40 eV only keep DFT's energies, and are marked so. A level's make-up is Löwdin's, in the free atoms' orbitals. Each spin has levels of its own, which only roughly stand for the ion's multiplets.", "dipole_and_polarisability": "ωB97M-V without its VV10 term, in PySCF, with all electrons in x2c-TZVPPall and diffuse functions. The polarisability is the electronic part alone, from the dipole in small static fields."}, "checks_against_measurements": ["On 1 measured peak cross section of a transition metal's compound, BEB on Hartree–Fock's levels is off by 0.30 Å² (2.0%), but that is too few to judge. BEB on G₀W₀'s levels is off by 9.7%.", "The rates, and the cross sections away from the peak, aren't checked.", "On 23 measured first photoelectron bands of transition metals' compounds (mostly closed shells), G₀W₀ is off by a mean of 0.25 eV (2.6%) and at most 0.7 eV, which passes the limit of 5% that was set beforehand. Their deeper levels aren't checked.", "On 16 measured polarisabilities (of hydrides, halides, three metallocenes and OsO4), ωB97M-V is off by a mean of 0.31 Å³ (3.6%), which passes the limit of 6% that was set beforehand, as do its trends. It had no case like this one, so this counts as unchecked."], "doubts": ["Some of these results are doubtful; see the notes after them."], "vertical_ionisation_energy_eV": {"ωB97M-V": 6.41, "PBE0-D3(BJ)": 6.3, "r²SCAN-D4": 6.23, "B2GP-PLYP-D3(BJ)": 6.32}, "Hartree–Fock_orbitals_[binding_eV,kinetic_eV,electrons]": [[7.8, 44.9, 1], [7.9, 38.3, 1, "moved to the ionisation energy"], [8.6, 47.2, 1], [8.8, 26.9, 2], [9.5, 23.4, 1], [10.0, 24.7, 2], [10.3, 29.7, 2], [10.5, 33.0, 2], [10.9, 23.2, 1], [10.9, 26.4, 3], [11.0, 36.5, 1], [14.0, 29.4, 2], [14.9, 36.7, 7], [15.0, 36.4, 1], [15.6, 33.8, 5], [15.8, 25.6, 2], [15.9, 33.5, 3], [19.8, 26.6, 3], [20.0, 25.9, 1], [20.6, 36.1, 6], [21.0, 35.0, 2], [25.7, 14.2, 2], [26.8, 41.3, 8], [32.5, 39.0, 4], [49.1, 50.1, 2], [50.8, 49.3, 2], [51.6, 49.3, 2], [81.8, 32.8, 2], [306.3, 435.9, 20]], "BEB_cross_section_Å²": {"8 eV": 0.289, "10 eV": 1.21, "12 eV": 3.4, "15 eV": 6.95, "20 eV": 13.3, "30 eV": 22.3, "50 eV": 29.4, "70 eV": 30.7, "100 eV": 29.6, "200 eV": 23.2, "500 eV": 13.5, "1000 eV": 8.17}, "its_peak": {"eV": 70, "Å²": 30.7}, "BEB_rate_coefficient_for_Maxwellian_electrons_m³_per_s": {"kT = 2 eV": {"value": 1.8e-15, "with_the_methods'_highest_and_lowest_ionisation_energies": [1.8e-15, 1.9e-15]}, "kT = 3 eV": {"value": 1.1e-14, "with_the_methods'_highest_and_lowest_ionisation_energies": [1.1e-14, 1.1e-14]}, "kT = 5 eV": {"value": 5.4e-14, "with_the_methods'_highest_and_lowest_ionisation_energies": [5.4e-14, 5.5e-14]}, "kT = 10 eV": {"value": 2.4e-13, "with_the_methods'_highest_and_lowest_ionisation_energies": [2.4e-13, 2.4e-13]}}, "on_G₀W₀'s_levels": {"G₀W₀_levels_[binding_eV,kinetic_eV,electrons,make-up]": [[6.4, 44.0, 2, "65% Mo 4d"], [6.7, 45.5, 1, "80% Mo 4d"], [8.4, 25.8, 2, "71% Br 4p, 24% C 2p"], [9.1, 20.8, 1, "78% Br 4p"], [9.5, 27.7, 2, "74% C 2p, 22% Br 4p"], [9.5, 29.8, 1, "45% Br 4p, 34% Mo 4d"], [9.8, 26.9, 2, "58% C 2p, 36% Br 4p"], [10.1, 35.7, 2, "72% C 2p, 26% Mo 4d"], [10.2, 29.7, 2, "42% Br 4p, 28% Mo 4d"], [10.3, 30.3, 2, "48% C 2p, 26% Br 4p"], [12.7, 31.0, 2, "89% C 2p"], [13.4, 37.1, 8, "77% C 2p"], [14.1, 26.2, 2, "86% C 2p"], [14.1, 34.3, 4, "70% C 2p, 24% H 1s"], [14.4, 34.3, 4, "69% C 2p, 26% H 1s"], [17.9, 26.9, 4, "54% C 2p, 29% H 1s"], [18.2, 37.0, 6, "49% C 2p, 25% C 2s"], [18.6, 35.7, 2, "46% C 2p, 25% C 2s"], [22.0, 18.2, 2, "78% Br 4s"], [22.9, 37.0, 2, "46% C 2s, 26% C 2p"], [22.9, 42.6, 6, "55% C 2s, 29% C 2p"], [27.3, 39.6, 4, "61% C 2s, 24% C 2p"], [44.3, 50.1, 2, "98% Mo 4p", "DFT's"], [45.3, 49.6, 3, "97% Mo 4p", "DFT's"], [45.8, 49.0, 1, "95% Mo 4p", "DFT's"], [72.1, 33.1, 2, "95% Mo 4s", "DFT's"], [280.3, 435.4, 20, "99% C 1s", "DFT's"]], "BEB_cross_section_Å²": {"8 eV": 0.678, "10 eV": 2.14, "12 eV": 4.99, "15 eV": 9.54, "20 eV": 17.1, "30 eV": 27.4, "50 eV": 34.9, "70 eV": 35.9, "100 eV": 34.3, "200 eV": 26.5, "500 eV": 15.3, "1000 eV": 9.2}, "its_peak": {"eV": 66, "Å²": 36.0}, "BEB_rate_coefficient_for_Maxwellian_electrons_m³_per_s": {"kT = 2 eV": 2.9e-15, "kT = 3 eV": 1.5e-14, "kT = 5 eV": 7.2e-14, "kT = 10 eV": 3e-13}, "agreement": "Its first level, at 6.35 eV, is 1% below ωB97M-V's vertical ionisation energy without its spin–orbit shift. Its peak is 17% above that on Hartree–Fock's levels, and its rate at kT = 3 eV is 43% above theirs."}, "in_ωB97M-V": {"dipole_moment_D": 4.64, "mean_polarisability_Å³": 23.6}, "atoms_in_ωB97X-D3(BJ)_Å": "Mo 0.000 0.000 0.000; C 1.315 1.882 0.300; C 0.625 2.019 -0.946; C 1.024 0.970 -1.804; C 1.966 0.174 -1.069; C 2.152 0.747 0.235; H 1.164 2.514 1.174; H -0.133 2.769 -1.165; H 0.708 0.820 -2.835; H 2.506 -0.684 -1.462; H 2.834 0.398 1.008; C 0.275 -2.060 0.961; C 0.403 -2.158 -0.465; C -0.855 -1.831 -1.075; C -1.746 -1.521 -0.024; C -1.055 -1.662 1.222; H 1.040 -2.287 1.701; H 1.290 -2.495 -0.995; H -1.091 -1.858 -2.137; H -2.770 -1.171 -0.137; H -1.474 -1.436 2.201; Br -1.745 1.465 1.142", "notes_on_the_results": {"doubts": ["In ωB97M-V, MoCp2Br⁺ at the neutral's structure is a mixture of spins (⟨S²⟩ is 0.32, against 0.00 for a pure singlet), and no energy is corrected for that."]}, "run_times": ["ωB97X-D3(BJ) relaxations of a neutral species, with its vibrations, and its single points in four functionals and with spin–orbit coupling, and its ions at that structure, its Hartree–Fock orbitals and its dipole in small fields, in PySCF (22 atoms): 3,583 s on 16 vCPUs (AMD EPYC).", "ωB97X-D3(BJ) single points of a neutral and its cation, with the neutral's Hartree–Fock orbitals and G0W0 levels, in PySCF (22 atoms): 1,113 s on 16 vCPUs (AMD EPYC)."]}